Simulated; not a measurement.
{"formula": "Cu2SnTe3", "space_group": "Fdd2", "property": "plasma frequency and Fermi velocity", "method": {"name": "r²SCAN+rVV10", "program": "The DFT code and BoltzTraP2 26.3.1", "known_error": "In our tests on 28 metals, its plasma frequencies missed the measured ones by 13% in the median and were mostly too high, most of all in the magnets Fe and FeSn, at 1.7 and 2.6 times the measured."}, "notes": ["BoltzTraP2 interpolated the bands from 1031 irreducible k-points. The sums over the Fermi surface are at 300 K, without spin–orbit coupling. The plasma frequency is Drude's, unscreened. All electrons are taken to have one mean free path λ, which isn't calculated. Correlations that make electrons heavier are left out.", "The remaining notes are on the crystal's structure and ground state.", "r²SCAN+rVV10 puts Cu's and Ag's filled d levels too high, so such a compound's gap is typically 0.6 to 1.1 eV too narrow, and can close."], "caution": "Some of these results are doubtful; see the notes after them.", "values": {"plasma_frequency_eV": 0.52, "rms_fermi_velocity_1e5_m_per_s": 2.36, "resistivity_times_mean_free_path_1e-16_ohm_m2": 459, "lowest_plasma_frequency_eV": 0.39, "highest_plasma_frequency_eV": 0.64, "resistivity_times_mean_free_path_along_best_axis_1e-16_ohm_m2": 325, "resistivity_times_mean_free_path_along_worst_axis_1e-16_ohm_m2": 761}, "structure": {"cell": {"a": 8.613, "b": 25.82, "c": 12.182}, "sites": [["Cu", "8a", 0, 0, 0], ["Cu", "8a", 0, 0, 0.4945], ["Cu", "16b", 0.0095, 0.1666, 0.4913], ["Sn", "16b", 0.0148, 0.3299, 0.4929], ["Te", "16b", 0.0019, 0.2567, 0.8587], ["Te", "16b", 0.0197, 0.417, 0.8814], ["Te", "16b", 0.0174, 0.0775, 0.8664]], "relaxed_in": "r²SCAN+rVV10", "starting_structure": "a calculated one from the Materials Project"}, "ground_state": {"method": "r²SCAN+rVV10", "program": "dft", "energy_above_hull_meV_per_atom": 20, "magnetic_order": "none"}, "notes_on_the_results": {"notes": ["The plasma frequency is 0.64 eV along a, 0.51 along c and 0.39 along b, with a root mean square of 0.52. On their own k-mesh, these sums have 0.053 states per eV and atom at the Fermi level.", "The resistivity times λ is 325 × 10⁻¹⁶ Ω m² along a, 467 along c and 761 along b, with a harmonic mean of 459.", "In this method it has few carriers, whose number rests on a slight overlap of the bands, so these figures are only rough.", "The remaining notes are on the crystal's structure and ground state.", "Spin–orbit coupling takes the ground state's density of states at the Fermi level from 0.05 to 0.08 per eV per atom."]}, "run_times": {"this_property": ["r²SCAN+rVV10 single point with band energies, 10 runs (24 atoms, 96 k-points): from 99 s (bands at 65 k-points) to 11 min (bands at 515 k-points) on 16 vCPUs (Intel Xeon), summing to 67 min.", "BoltzTraP2, band interpolation and Boltzmann transport, 5 runs (24 atoms, 8 bands): from 2 s (30 irreducible k-points) to 6 s (1,031 irreducible k-points) on 4 vCPUs (AMD EPYC), summing to 15 s.", "Together these used 18 vCPU-hours."]}}